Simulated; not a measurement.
{"series": "A free film of polar orthorhombic (Pca2₁) ZrO2 with (001) faces, at its crystal's own lattice, with 2 × (H2O taken up) on each face of the cell, with 1 × (H⁺ taken off on the polarisation's positive face and H⁺ added on its negative one) in the cell", "what_changes": "the thickness", "about": "These values are gathered from the members' own records, and the series may have further members that aren't given here. A pair of members is compared in the methods that have both. The methods disagree on it if two put it in opposite orders, each by more than any stated margin, and it's otherwise too close to tell if one is within that margin. Signs are counted likewise. A percentage is null where the mean size is within the margin. Agreement between methods doesn't show that they're right.", "quantities": [{"quantity": "the mean surface energy of its two faces, against free H2O at 0 K, in J/m²", "methods_and_checks": ["Single points, in VASP unless another code is named, on r²SCAN+rVV10 structures that the learned potential PET-MAD searched, at 0 K with static nuclei. One-shot HSE06 is HSE06's energy and levels on r²SCAN+rVV10's orbitals, without self-consistency. It hasn't been checked against measurements. A search with twice the effort, from another seed, found a lower form, by over 0.02 J/m², in 3 of 34 films with an ending or moved ions that keep their phase. The largest gain was 0.09 J/m², or 8% of their mean surface energy. The records give the forms so found, but a film with no such start may have missed as much."], "members": [{"member": "2 layers", "note": "Its polar shift is only rough, and can be off by up to 40% of the crystal's. It's taken from its middle cations' bonded anions alone, as the film is too thin or too rearranged for their whole cages.", "r²SCAN+rVV10": -0.184, "r²SCAN": -0.213, "PBEsol": -0.271, "LDA": -0.588, "one-shot HSE06": -0.09, "HSE06": -0.095}, {"member": "3 layers", "note": "The bare film that its change counts from is only metastable, 0.75 J/m² over one that has left the phase, in r²SCAN+rVV10.", "r²SCAN+rVV10": -0.193, "r²SCAN": -0.226, "PBEsol": -0.283, "LDA": -0.6, "one-shot HSE06": -0.101, "HSE06": -0.106}, {"member": "4 layers", "r²SCAN+rVV10": -0.196, "r²SCAN": -0.231, "PBEsol": -0.287, "LDA": -0.604, "one-shot HSE06": -0.104, "HSE06": -0.109}, {"member": "6 layers", "r²SCAN+rVV10": -0.195, "r²SCAN": -0.23, "PBEsol": -0.288, "LDA": -0.607, "one-shot HSE06": -0.101, "HSE06": -0.106}, {"member": "8 layers", "r²SCAN+rVV10": -0.193, "r²SCAN": -0.228, "PBEsol": -0.287, "LDA": -0.606, "one-shot HSE06": -0.097, "HSE06": -0.102}, {"member": "12 layers", "r²SCAN+rVV10": -0.19, "r²SCAN": -0.225, "PBEsol": -0.283, "LDA": -0.599, "one-shot HSE06": -0.087}], "agreement": {"margin": 0.02, "all methods": {"on_each_member's_sign": {"agree": 6, "disagree": 0}, "on_each_pair's_order": {"agree": 0, "disagree": 0, "too_close_to_tell": 15}}, "r²SCAN against r²SCAN+rVV10": {"on_each_member's_sign": {"agree": 6, "disagree": 0}, "on_each_pair's_order": {"agree": 0, "disagree": 0, "too_close_to_tell": 15}, "mean_difference": -0.0337, "mean_absolute_difference_as_percent_of_the_mean_size": 17.5, "mean_absolute_difference_in_changes_between_members_as_percent_of_their_mean_size": null}, "PBEsol against r²SCAN+rVV10": {"on_each_member's_sign": {"agree": 6, "disagree": 0}, "on_each_pair's_order": {"agree": 0, "disagree": 0, "too_close_to_tell": 15}, "mean_difference": -0.0913, "mean_absolute_difference_as_percent_of_the_mean_size": 47.6, "mean_absolute_difference_in_changes_between_members_as_percent_of_their_mean_size": null}, "LDA against r²SCAN+rVV10": {"on_each_member's_sign": {"agree": 6, "disagree": 0}, "on_each_pair's_order": {"agree": 0, "disagree": 0, "too_close_to_tell": 15}, "mean_difference": -0.409, "mean_absolute_difference_as_percent_of_the_mean_size": 213.1, "mean_absolute_difference_in_changes_between_members_as_percent_of_their_mean_size": null}, "one-shot HSE06 against r²SCAN+rVV10": {"on_each_member's_sign": {"agree": 6, "disagree": 0}, "on_each_pair's_order": {"agree": 0, "disagree": 0, "too_close_to_tell": 15}, "mean_difference": 0.0952, "mean_absolute_difference_as_percent_of_the_mean_size": 49.6, "mean_absolute_difference_in_changes_between_members_as_percent_of_their_mean_size": null}, "HSE06 against r²SCAN+rVV10": {"on_each_member's_sign": {"agree": 5, "disagree": 0}, "on_each_pair's_order": {"agree": 0, "disagree": 0, "too_close_to_tell": 10}, "mean_difference": 0.0886, "mean_absolute_difference_as_percent_of_the_mean_size": 46.1, "mean_absolute_difference_in_changes_between_members_as_percent_of_their_mean_size": null}}}, {"quantity": "the film's energy over the compound's usual crystal, against free H2O at 0 K, in meV per cation", "methods_and_checks": ["Single points, in VASP unless another code is named, on r²SCAN+rVV10 structures that the learned potential PET-MAD searched, at 0 K with static nuclei. One-shot HSE06 is HSE06's energy and levels on r²SCAN+rVV10's orbitals, without self-consistency. It hasn't been checked against measurements. A search with twice the effort, from another seed, found a lower form, by over 0.02 J/m², in 3 of 34 films with an ending or moved ions that keep their phase. The largest gain was 0.09 J/m², or 8% of their mean surface energy. The records give the forms so found, but a film with no such start may have missed as much."], "members": [{"member": "2 layers", "note": "Its polar shift is only rough, and can be off by up to 40% of the crystal's. It's taken from its middle cations' bonded anions alone, as the film is too thin or too rearranged for their whole cages.", "r²SCAN+rVV10": -118.4, "r²SCAN": -127.5, "PBEsol": -173.4, "LDA": -449.6, "one-shot HSE06": -12.4, "HSE06": -16.4}, {"member": "3 layers", "note": "The bare film that its change counts from is only metastable, 0.75 J/m² over one that has left the phase, in r²SCAN+rVV10.", "r²SCAN+rVV10": -72.4, "r²SCAN": -75.8, "PBEsol": -104.8, "LDA": -293.0, "one-shot HSE06": 6.3, "HSE06": 3.9}, {"member": "4 layers", "r²SCAN+rVV10": -46.7, "r²SCAN": -46.1, "PBEsol": -67.3, "LDA": -211.5, "one-shot HSE06": 19.2, "HSE06": 17.4}, {"member": "6 layers", "r²SCAN+rVV10": -19.3, "r²SCAN": -13.8, "PBEsol": -27.8, "LDA": -128.5, "one-shot HSE06": 34.4, "HSE06": 33.3}, {"member": "8 layers", "r²SCAN+rVV10": -5.5, "r²SCAN": 2.4, "PBEsol": -7.6, "LDA": -86.1, "one-shot HSE06": 42.2, "HSE06": 41.5}, {"member": "12 layers", "r²SCAN+rVV10": 8.3, "r²SCAN": 18.8, "PBEsol": 13.0, "LDA": -43.1, "one-shot HSE06": 50.3}], "agreement": {"margin": 3.0, "all methods": {"on_each_member's_sign": {"agree": 1, "disagree": 5}, "on_each_pair's_order": {"agree": 15, "disagree": 0}}, "r²SCAN against r²SCAN+rVV10": {"on_each_member's_sign": {"agree": 5, "disagree": 0, "too_close_to_tell": 1}, "on_each_pair's_order": {"agree": 15, "disagree": 0}, "mean_difference": 2.0, "mean_absolute_difference_as_percent_of_the_mean_size": 13.7, "mean_absolute_difference_in_changes_between_members_as_percent_of_their_mean_size": 15.9}, "PBEsol against r²SCAN+rVV10": {"on_each_member's_sign": {"agree": 6, "disagree": 0}, "on_each_pair's_order": {"agree": 15, "disagree": 0}, "mean_difference": -19.0, "mean_absolute_difference_as_percent_of_the_mean_size": 45.6, "mean_absolute_difference_in_changes_between_members_as_percent_of_their_mean_size": 46.6}, "LDA against r²SCAN+rVV10": {"on_each_member's_sign": {"agree": 5, "disagree": 1}, "on_each_pair's_order": {"agree": 15, "disagree": 0}, "mean_difference": -160.0, "mean_absolute_difference_as_percent_of_the_mean_size": 354.0, "mean_absolute_difference_in_changes_between_members_as_percent_of_their_mean_size": 217.6}, "one-shot HSE06 against r²SCAN+rVV10": {"on_each_member's_sign": {"agree": 2, "disagree": 4}, "on_each_pair's_order": {"agree": 15, "disagree": 0}, "mean_difference": 65.7, "mean_absolute_difference_as_percent_of_the_mean_size": 145.6, "mean_absolute_difference_in_changes_between_members_as_percent_of_their_mean_size": 49.4}, "HSE06 against r²SCAN+rVV10": {"on_each_member's_sign": {"agree": 1, "disagree": 4}, "on_each_pair's_order": {"agree": 10, "disagree": 0}, "mean_difference": 68.4, "mean_absolute_difference_as_percent_of_the_mean_size": 130.4, "mean_absolute_difference_in_changes_between_members_as_percent_of_their_mean_size": 47.9}}}, {"quantity": "the film's gap, in eV", "methods_and_checks": ["Single points, in VASP unless another code is named, on r²SCAN+rVV10 structures that the learned potential PET-MAD searched, at 0 K with static nuclei. One-shot HSE06 is HSE06's energy and levels on r²SCAN+rVV10's orbitals, without self-consistency. The crystals' ionisation energies in HSE06, one-shot or self-consistent, against 9 from photoemission on oxides and GaN: 7% off on average (our mark is 10%), and 3 are too large in size; the changes between them are 71% off (mark 50%), and 24 of 27 go the right way. This missed our marks. A search with twice the effort, from another seed, found a lower form, by over 0.02 J/m², in 3 of 34 films with an ending or moved ions that keep their phase. The largest gain was 0.09 J/m², or 8% of their mean surface energy. The records give the forms so found, but a film with no such start may have missed as much. With hydrogen on the faces, the levels depend on which of several nearly tied arrangements is lowest. In 33 of our first 94 watered films with several forms, those within 0.1 eV of each other differed by over 0.5 eV in the vacuum's step, and by up to 1.9 eV, or 30% of an ionisation energy. One-shot gaps are wider than self-consistent ones by 10% in TiO2, 32% in CeO2, and within 5% of them in our other compounds that had both."], "members": [{"member": "2 layers", "note": "Its polar shift is only rough, and can be off by up to 40% of the crystal's. It's taken from its middle cations' bonded anions alone, as the film is too thin or too rearranged for their whole cages.", "r²SCAN+rVV10": 4.43, "one-shot HSE06": 5.7, "HSE06": 5.6}, {"member": "3 layers", "note": "The bare film that its change counts from is only metastable, 0.75 J/m² over one that has left the phase, in r²SCAN+rVV10.", "r²SCAN+rVV10": 4.43, "one-shot HSE06": 5.68, "HSE06": 5.58}, {"member": "4 layers", "r²SCAN+rVV10": 4.41, "one-shot HSE06": 5.65, "HSE06": 5.52}, {"member": "6 layers", "r²SCAN+rVV10": 4.32, "one-shot HSE06": 5.56, "HSE06": 5.38}, {"member": "8 layers", "r²SCAN+rVV10": 4.19, "one-shot HSE06": 5.43, "HSE06": 5.2}, {"member": "12 layers", "r²SCAN+rVV10": 3.91, "one-shot HSE06": 5.14}], "agreement": {"margin": 0.05, "all methods": {"on_each_member's_sign": {"agree": 6, "disagree": 0}, "on_each_pair's_order": {"agree": 12, "disagree": 0, "too_close_to_tell": 3}}, "one-shot HSE06 against r²SCAN+rVV10": {"on_each_member's_sign": {"agree": 6, "disagree": 0}, "on_each_pair's_order": {"agree": 12, "disagree": 0, "too_close_to_tell": 3}, "mean_difference": 1.24, "mean_absolute_difference_as_percent_of_the_mean_size": 29.1, "mean_absolute_difference_in_changes_between_members_as_percent_of_their_mean_size": 6.7}, "HSE06 against r²SCAN+rVV10": {"on_each_member's_sign": {"agree": 5, "disagree": 0}, "on_each_pair's_order": {"agree": 7, "disagree": 0, "too_close_to_tell": 3}, "mean_difference": 1.1, "mean_absolute_difference_as_percent_of_the_mean_size": 25.3, "mean_absolute_difference_in_changes_between_members_as_percent_of_their_mean_size": 69.5}}}, {"quantity": "the crystal's ionisation energy through the film's faces, as their mean, in eV", "methods_and_checks": ["Single points, in VASP unless another code is named, on r²SCAN+rVV10 structures that the learned potential PET-MAD searched, at 0 K with static nuclei. One-shot HSE06 is HSE06's energy and levels on r²SCAN+rVV10's orbitals, without self-consistency. The crystals' ionisation energies in HSE06, one-shot or self-consistent, against 9 from photoemission on oxides and GaN: 7% off on average (our mark is 10%), and 3 are too large in size; the changes between them are 71% off (mark 50%), and 24 of 27 go the right way. This missed our marks. A search with twice the effort, from another seed, found a lower form, by over 0.02 J/m², in 3 of 34 films with an ending or moved ions that keep their phase. The largest gain was 0.09 J/m², or 8% of their mean surface energy. The records give the forms so found, but a film with no such start may have missed as much. With hydrogen on the faces, the levels depend on which of several nearly tied arrangements is lowest. In 33 of our first 94 watered films with several forms, those within 0.1 eV of each other differed by over 0.5 eV in the vacuum's step, and by up to 1.9 eV, or 30% of an ionisation energy. One-shot gaps are wider than self-consistent ones by 10% in TiO2, 32% in CeO2, and within 5% of them in our other compounds that had both."], "members": [{"member": "2 layers", "note": "Its polar shift is only rough, and can be off by up to 40% of the crystal's. It's taken from its middle cations' bonded anions alone, as the film is too thin or too rearranged for their whole cages.", "r²SCAN+rVV10": 6.04, "one-shot HSE06": 6.79, "HSE06": 6.78}, {"member": "3 layers", "note": "The bare film that its change counts from is only metastable, 0.75 J/m² over one that has left the phase, in r²SCAN+rVV10.", "r²SCAN+rVV10": 5.98, "one-shot HSE06": 6.73, "HSE06": 6.72}, {"member": "4 layers", "r²SCAN+rVV10": 5.9, "one-shot HSE06": 6.64, "HSE06": 6.63}, {"member": "6 layers", "r²SCAN+rVV10": 5.78, "one-shot HSE06": 6.53, "HSE06": 6.5}, {"member": "8 layers", "r²SCAN+rVV10": 5.77, "one-shot HSE06": 6.52, "HSE06": 6.49}, {"member": "12 layers", "r²SCAN+rVV10": 5.76, "one-shot HSE06": 6.51}], "agreement": {"margin": 0.05, "all methods": {"on_each_member's_sign": {"agree": 6, "disagree": 0}, "on_each_pair's_order": {"agree": 12, "disagree": 0, "too_close_to_tell": 3}}, "one-shot HSE06 against r²SCAN+rVV10": {"on_each_member's_sign": {"agree": 6, "disagree": 0}, "on_each_pair's_order": {"agree": 12, "disagree": 0, "too_close_to_tell": 3}, "mean_difference": 0.748, "mean_absolute_difference_as_percent_of_the_mean_size": 12.7, "mean_absolute_difference_in_changes_between_members_as_percent_of_their_mean_size": 2.3}, "HSE06 against r²SCAN+rVV10": {"on_each_member's_sign": {"agree": 5, "disagree": 0}, "on_each_pair's_order": {"agree": 9, "disagree": 0, "too_close_to_tell": 1}, "mean_difference": 0.73, "mean_absolute_difference_as_percent_of_the_mean_size": 12.4, "mean_absolute_difference_in_changes_between_members_as_percent_of_their_mean_size": 8.1}}}, {"quantity": "the mean surface stress, in N/m", "methods_and_checks": ["Single points, in VASP unless another code is named, on r²SCAN+rVV10 structures that the learned potential PET-MAD searched, at 0 K with static nuclei. One-shot HSE06 is HSE06's energy and levels on r²SCAN+rVV10's orbitals, without self-consistency. It hasn't been checked against measurements. A search with twice the effort, from another seed, found a lower form, by over 0.02 J/m², in 3 of 34 films with an ending or moved ions that keep their phase. The largest gain was 0.09 J/m², or 8% of their mean surface energy. The records give the forms so found, but a film with no such start may have missed as much."], "members": [{"member": "2 layers", "note": "Its polar shift is only rough, and can be off by up to 40% of the crystal's. It's taken from its middle cations' bonded anions alone, as the film is too thin or too rearranged for their whole cages.", "r²SCAN+rVV10": -0.57}, {"member": "3 layers", "note": "The bare film that its change counts from is only metastable, 0.75 J/m² over one that has left the phase, in r²SCAN+rVV10.", "r²SCAN+rVV10": -0.54}, {"member": "4 layers", "r²SCAN+rVV10": -0.51}, {"member": "6 layers", "r²SCAN+rVV10": -0.48}, {"member": "8 layers", "r²SCAN+rVV10": -0.41}, {"member": "12 layers", "r²SCAN+rVV10": -0.15}]}, {"quantity": "the vacuum's level beside the polarisation's negative face, over that beside its positive one, in eV", "methods_and_checks": ["Single points, in VASP unless another code is named, on r²SCAN+rVV10 structures that the learned potential PET-MAD searched, at 0 K with static nuclei. One-shot HSE06 is HSE06's energy and levels on r²SCAN+rVV10's orbitals, without self-consistency. It hasn't been checked against measurements. A search with twice the effort, from another seed, found a lower form, by over 0.02 J/m², in 3 of 34 films with an ending or moved ions that keep their phase. The largest gain was 0.09 J/m², or 8% of their mean surface energy. The records give the forms so found, but a film with no such start may have missed as much. With hydrogen on the faces, the levels depend on which of several nearly tied arrangements is lowest. In 33 of our first 94 watered films with several forms, those within 0.1 eV of each other differed by over 0.5 eV in the vacuum's step, and by up to 1.9 eV, or 30% of an ionisation energy."], "members": [{"member": "2 layers", "note": "Its polar shift is only rough, and can be off by up to 40% of the crystal's. It's taken from its middle cations' bonded anions alone, as the film is too thin or too rearranged for their whole cages.", "r²SCAN+rVV10": -0.35, "r²SCAN": -0.35, "PBEsol": -0.33, "LDA": -0.35}, {"member": "3 layers", "note": "The bare film that its change counts from is only metastable, 0.75 J/m² over one that has left the phase, in r²SCAN+rVV10.", "r²SCAN+rVV10": -0.32, "r²SCAN": -0.32, "PBEsol": -0.3, "LDA": -0.31}, {"member": "4 layers", "r²SCAN+rVV10": -0.39, "r²SCAN": -0.38, "PBEsol": -0.36, "LDA": -0.37}, {"member": "6 layers", "r²SCAN+rVV10": -0.5, "r²SCAN": -0.5, "PBEsol": -0.46, "LDA": -0.46}, {"member": "8 layers", "r²SCAN+rVV10": -0.63, "r²SCAN": -0.63, "PBEsol": -0.56, "LDA": -0.57}, {"member": "12 layers", "r²SCAN+rVV10": -0.91, "r²SCAN": -0.92, "PBEsol": -0.79, "LDA": -0.8}], "agreement": {"margin": 0.05, "all methods": {"on_each_member's_sign": {"agree": 6, "disagree": 0}, "on_each_pair's_order": {"agree": 13, "disagree": 0, "too_close_to_tell": 2}}, "r²SCAN against r²SCAN+rVV10": {"on_each_member's_sign": {"agree": 6, "disagree": 0}, "on_each_pair's_order": {"agree": 13, "disagree": 0, "too_close_to_tell": 2}, "mean_difference": 0.0, "mean_absolute_difference_as_percent_of_the_mean_size": 0.6, "mean_absolute_difference_in_changes_between_members_as_percent_of_their_mean_size": 2.6}, "PBEsol against r²SCAN+rVV10": {"on_each_member's_sign": {"agree": 6, "disagree": 0}, "on_each_pair's_order": {"agree": 13, "disagree": 0, "too_close_to_tell": 2}, "mean_difference": 0.05, "mean_absolute_difference_as_percent_of_the_mean_size": 9.7, "mean_absolute_difference_in_changes_between_members_as_percent_of_their_mean_size": 16.9}, "LDA against r²SCAN+rVV10": {"on_each_member's_sign": {"agree": 6, "disagree": 0}, "on_each_pair's_order": {"agree": 13, "disagree": 0, "too_close_to_tell": 2}, "mean_difference": 0.04, "mean_absolute_difference_as_percent_of_the_mean_size": 7.7, "mean_absolute_difference_in_changes_between_members_as_percent_of_their_mean_size": 18.5}}}, {"quantity": "the polar shift in the film's middle, as a percentage of the crystal's", "methods_and_checks": ["Single points, in VASP unless another code is named, on r²SCAN+rVV10 structures that the learned potential PET-MAD searched, at 0 K with static nuclei. One-shot HSE06 is HSE06's energy and levels on r²SCAN+rVV10's orbitals, without self-consistency. It hasn't been checked against measurements. A search with twice the effort, from another seed, found a lower form, by over 0.02 J/m², in 3 of 34 films with an ending or moved ions that keep their phase. The largest gain was 0.09 J/m², or 8% of their mean surface energy. The records give the forms so found, but a film with no such start may have missed as much. With hydrogen on the faces, the levels depend on which of several nearly tied arrangements is lowest. In 33 of our first 94 watered films with several forms, those within 0.1 eV of each other differed by over 0.5 eV in the vacuum's step, and by up to 1.9 eV, or 30% of an ionisation energy."], "members": [{"member": "2 layers", "note": "Its polar shift is only rough, and can be off by up to 40% of the crystal's. It's taken from its middle cations' bonded anions alone, as the film is too thin or too rearranged for their whole cages."}, {"member": "3 layers", "note": "The bare film that its change counts from is only metastable, 0.75 J/m² over one that has left the phase, in r²SCAN+rVV10.", "r²SCAN+rVV10": 104.0}, {"member": "4 layers", "r²SCAN+rVV10": 106.0}, {"member": "6 layers", "r²SCAN+rVV10": 108.0}, {"member": "8 layers", "r²SCAN+rVV10": 108.0}, {"member": "12 layers", "r²SCAN+rVV10": 108.0}]}]}